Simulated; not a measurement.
{"formula": "CaTaNbIr2", "space_group": "I-4m2", "property": "orbital make-up of the electronic states", "method": {"name": "r²SCAN, with Löwdin's projections of the states", "program": "our DFT code", "known_error": "In our tests on 61 crystals, our DFT code and VASP agreed within 0.05 eV on a centre and 1 point on a share nine times in ten, but another choice of orbitals often changes a share by 10 to 60% of itself, and typically moves a centre by 0.1 eV, or by 0.3 for an early metal's d and 0.7 for a metal's p."}, "notes": ["Our DFT code projects the states on free atoms' orbitals, made orthogonal by Löwdin's method, and our own script averages over energy, so counts and shares are approximate.", "A shell's centre is the mean energy of the middle 80% of its filled states, over all its element's atoms, and its marks are the means around their 10% and 90% points. Its count includes its share of the bonds, so a formally empty shell has one too.", "Energies are from the Fermi level, and states are counted down to −12 eV, or −17 for Ta 5d and Nb 4d. A shell may have gaps between its marks, so its centre is a mean and needn't be a level. Weight in a distant band can pull a mark far out, and the centre too.", "Densities of states are of both spins, and are converged to about 5%, except beside narrow peaks and in dips. Those at the Fermi level are averaged over about 0.1 eV, so beside a steep edge they take in its tail.", "The rest of the states lies in shells that aren't named, such as most elements' outer s, or in no orbital, as between the atoms. Most metals' empty p shells aren't projected on, so their neighbours' counts and shares take in part of that weight.", "The empty d shell of Ca is projected on for the shares, and not for the counts.", "The d shell of Ca is wide enough to take in part of the neighbours' states, so its weight at the Fermi level can be too high.", "These states are calculated without spin–orbit coupling, which would split Ir 5d and Ta 5d."], "structure": {"cell": {"a": 4.444, "c": 10.421}, "sites": [["Ca", "2a", 0, 0, 0], ["Ta", "2c", 0, 0.5, 0.25], ["Nb", "2d", 0, 0.5, 0.75], ["Ir", "4e", 0, 0, 0.3751]], "relaxed_in": "r²SCAN", "starting_structure": "a calculated one from the Open Quantum Materials Database"}, "values": {"filled_shells": {"Ta 5d": {"electrons_per_atom": 4.0, "centre_eV": -2.98, "lower_mark_eV": -4.9, "upper_mark_eV": -0.7}, "Nb 4d": {"electrons_per_atom": 4.3, "centre_eV": -2.95, "lower_mark_eV": -5.0, "upper_mark_eV": -0.7}, "Ir 5d": {"electrons_per_atom": 7.9, "centre_eV": -3.8, "lower_mark_eV": -4.9, "upper_mark_eV": -2.1}}, "states_at_the_fermi_level_per_eV_per_atom": 0.55, "mean_states_per_eV_per_atom_in_ranges_from_the_fermi_level": {"−1.5 to 0 eV": 0.55, "−0.3 to 0 eV": 0.32, "0 to 0.3 eV": 0.68, "0 to 1.5 eV": 0.9}, "shares_at_the_fermi_level_percent": {"Nb 4d": 25, "Ta 5d": 23, "Ca 3d": 13, "Ir 5d": 13, "the rest": 25}, "states_at_the_fermi_level_per_eV_per_atom_of_its_element": {"Ca 3d": 0.37, "Ta 5d": 0.62, "Nb 4d": 0.69, "Ir 5d": 0.18}}, "ground_state": {"method": "r²SCAN", "program": "our DFT code", "energy_above_hull_meV_per_atom": 2, "magnetic_order": "none"}, "notes_on_the_results": {"notes": ["Within 1.5 eV of the Fermi level the density of states, per eV and atom and averaged over about 0.1 eV, is highest (1.67) at +1.40 eV. Within 1.5 eV of the Fermi level it is lowest (0.24) at −0.25 eV."]}, "run_times": {"this_property": ["Our DFT code, r²SCAN single point with density of states, 2 runs (5 atoms, 9×9×9 k-mesh, 16×16×16 k-mesh for the density of states): 47 to 65 s each on 4 vCPUs (AMD EPYC).", "Of these, the runs added for the analysis of the shells (methods run: r²SCAN) used 4.3 vCPU-minutes.", "Of these, the runs added for the analysis of the Fermi level (methods run: r²SCAN) used 3.1 vCPU-minutes.", "A calculation may also rest on runs that weren't added for it."]}}